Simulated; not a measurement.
{"formula": "VFeCoRu", "space_group": "Pmmm", "property": "plasma frequency and Fermi velocity", "method": {"name": "r²SCAN", "program": "The DFT code and BoltzTraP2 26.3.1", "known_error": "In our tests on 28 metals, its plasma frequencies missed the measured ones by 13% in the median and were mostly too high, most of all in the magnets Fe and FeSn, at 1.7 and 2.6 times the measured."}, "notes": ["BoltzTraP2 interpolated the bands from 1568 irreducible k-points. The sums over the Fermi surface are at 300 K, without spin–orbit coupling. The plasma frequency is Drude's, unscreened. All electrons are taken to have one mean free path λ, which isn't calculated. Correlations that make electrons heavier are left out.", "These are the figures of the magnetic order that is given, and can change much with that order.", "The remaining notes are on the crystal's structure and ground state.", "r²SCAN puts the magnetic metals Cr, Fe and Co too low in energy beside many of their compounds, so one that has been made can seem unstable, most of all where that element is among its competing phases.", "r²SCAN can give a metal moments that are too large, or that the real one lacks, and can choose the wrong order."], "caution": "The crystal's structure or ground state is in some doubt; see the notes after the results.", "values": {"plasma_frequency_eV": 4.62, "rms_fermi_velocity_1e5_m_per_s": 4.11, "resistivity_times_mean_free_path_1e-16_ohm_m2": 10.2, "lowest_plasma_frequency_eV": 3.66, "highest_plasma_frequency_eV": 5.18, "resistivity_times_mean_free_path_along_best_axis_1e-16_ohm_m2": 8.55, "resistivity_times_mean_free_path_along_worst_axis_1e-16_ohm_m2": 15.3, "spin_polarisation_of_current_percent": 32}, "structure": {"cell": {"a": 2.96, "b": 4.02, "c": 4.226}, "sites": [["V", "1a", 0, 0, 0], ["Fe", "1g", 0, 0.5, 0.5], ["Co", "1d", 0.5, 0, 0.5], ["Ru", "1f", 0.5, 0.5, 0]], "relaxed_in": "r²SCAN", "starting_structure": "a calculated one from the Alexandria database"}, "ground_state": {"method": "r²SCAN", "program": "dft", "energy_above_hull_meV_per_atom": 137, "magnetic_order": "ferromagnetic"}, "notes_on_the_results": {"notes": ["The plasma frequency is 5.18 eV along a, 4.88 along b and 3.66 along c, with a root mean square of 4.62.", "The resistivity times λ is 8.55 × 10⁻¹⁶ Ω m² along a, 8.85 along b and 15.3 along c, with a harmonic mean of 10.2.", "The mean plasma frequency is 3.76 eV for the majority spin and 2.69 eV for the minority spin, which add in squares. In these sums the two spins have 0.40 and 0.20 states per eV and atom, with root-mean-square velocities of 4.10 and 4.12 × 10⁵ m/s. With one relaxation time, the current's spin polarisation is 32%, in favour of the majority spin.", "The remaining notes are on the crystal's structure and ground state.", "The crystal's relaxation moved far from the starting structure."]}, "run_times": {"this_property": ["r²SCAN single point with band energies, 6 runs (4 atoms, 4,224 k-points, spin-polarised): from 17 s (bands at 784 k-points) to 38 s (bands at 320 k-points) on 16 vCPUs, summing to 2.4 min.", "BoltzTraP2, band interpolation and Boltzmann transport, 3 runs (4 atoms, 15 bands): from 12 s (245 irreducible k-points) to 33 s (1,568 irreducible k-points) on 4 vCPUs (AMD EPYC), summing to 62 s.", "Together these used 42 vCPU-minutes."]}}